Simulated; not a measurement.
{"formula": "AgPuCl4", "space_group": "C2/m", "property": "magnetic ground state among collinear orders", "method": {"name": "r²SCAN+rVV10", "program": "dft", "known_error": "On compounds of Ce, Yb and the actinides in our tests, it told rightly whether a magnet has a net moment or is an antiferromagnet in 29 of 41, and gave moments to 30 of 43 that have no magnetic order."}, "notes": ["The moments are spins alone, and a site's is that within a sphere whose radius is about 0.4 of its atom's shortest bond.", "The values with spin–orbit coupling rest on a further run, with no atom moved and the spins started along c. All the others leave it out. A small change in an actinide's spin doesn't show that the coupling matters little.", "A partly filled 5f shell has several states in r²SCAN, and a calculation can end in one that is up to 0.1 eV per atom above the lowest, with another gap and another ranking of the magnetic orders.", "The moments on plutonium are the spins alone, without the orbital moment, which opposes the spin and is usually as large or larger. The real moments on plutonium, and their order, may be quite different, or they may vanish. With five 5f electrons plutonium's real moment is about 1 μB at most, and with six it is zero, so a larger spin here doesn't mean a larger real moment.", "r²SCAN puts the filled 5f levels of plutonium too high and the empty ones too low, so the real gap may be much wider than r²SCAN's, as it was by 1.5 to 2 eV in our tests of three dioxides.", "With spin–orbit coupling a gap in r²SCAN+rVV10 is usually too narrow, so it needn't be nearer the real one than the gap without."], "caution": "Some of these results are doubtful; see the notes after them.", "structure": {"cell": {"a": 11.796, "b": 4.189, "c": 6.644, "beta": 100.2}, "sites": [["Ag", "2a", 0, 0, 0], ["Pu", "2d", 0, 0.5, 0.5], ["Cl", "4i", 0.1312, 0, 0.3988], ["Cl", "4i", 0.3773, 0, 0.1203]], "relaxed_in": "r²SCAN+rVV10", "starting_structure": "a calculated one from the Alexandria database"}, "values": {"magnetic_order": "antiferromagnetic", "kind_of_order_is_decided_in_this_method": true, "net_moment_μB_per_formula_unit": 0.0, "site_moments_μB": {"Pu": [4.69, -4.69]}, "with_spin_orbit": {"sizes_of_spin_moments_μB": {"Pu": 4.52}}, "without_it_on_the_same_k_points": {"sizes_of_spin_moments_μB": {"Pu": 4.69}}, "list_of_orders": [{"order": "the ground state's order (spins opposed in all of the Pu–Pu pairs at 4.19 Å, half at 6.26 Å and all at 6.64 Å)", "energy_meV_per_magnetic_atom": -2.5}, {"order": "spins opposed in all of the Pu–Pu pairs at 4.19 Å, half at 6.26 Å and none at 6.64 Å", "energy_meV_per_magnetic_atom": -2.4}, {"order": "parallel spins", "energy_meV_per_magnetic_atom": 0}, {"order": "spins opposed in none of the Pu–Pu pairs at 4.19 Å, all at 6.26 Å and none at 6.64 Å", "energy_meV_per_magnetic_atom": 0.1}]}, "ground_state": {"method": "r²SCAN+rVV10", "program": "dft", "energy_above_hull_meV_per_atom": 86}, "notes_on_the_results": {"notes": ["By their coarse meshes of k-points, the list's energies can be several meV off.", "Spins are opposed in all of the Pu–Pu pairs at 4.19 Å. The spins form alternating (1 1 −1) layers, 3.5 Å apart.", "This is the lowest state found from ten collinear starts. The list's distances and energies, per Pu, are from rougher runs with fewer k-points, on the structure relaxed from parallel spins. With the two compared states relaxed and with the full k-points, this state lies 2.2 meV per Pu below parallel spins. The list leaves out further states, from +0.2 up."]}}